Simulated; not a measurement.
{"material": "amorphous Si₄₈Ba₂₉Nb₂₃ oxide", "family": "optical oxide films and glasses", "design": {"base": "Si", "second": "Nb", "second_percent": 23, "third": "Ba", "third_percent": 29, "fourth": null, "fourth_percent": 0}, "nominal_atomic_percent": {"Ba": 10.27, "Nb": 8.14, "O": 64.6, "Si": 16.99}, "method": "One cell of this glass, which learned potentials quenched from the melt and DFT then relaxed. One cell's values scatter about the glass's. Springs kept the hot anions from pairing. So fast a quench leaves more disorder than a real glass has, and the composition may really crystallise or unmix. VASP then calculated the cells in r²SCAN+rVV10 at one k-point, without spin. A cell counts as relaxed if no force is over 0.15 eV/Å. A learned potential proposes how the ions follow a strain or a field, and directions in which it slides are pinned. That can leave one cell's modulus a fifth too high. The moduli are Voigt's averages, an upper bound. Neighbours are counted within 1.32 times the cation's usual distance to its three nearest anions, and their means are over the cations. The mean bond length averages each kind of bond's median. The formation energy is from the elements' crystals and molecules, whose runs had their own cutoff and k-meshes, with no correction. The electrons' responses are plain r²SCAN's. The spectrum is of independent electrons on a finer mesh, with the empty bands raised by HSE06's shift. Tauc's line is fitted where α is 30,000 to 200,000 per cm, and no gap is given where it ends well below the cells' lowest transitions. The index is at 633 nm, from ε∞ in a finite field, with that spectrum's dispersion.", "check_against_measurements": {"summary": "Against measurements on dense films and bulk glasses of oxides and oxynitrides, this method's mean error, and its root-mean-square error in a change, were: density 1% low and 5% (45 cases); Young's modulus 18% low and 21% (29 cases); index 1% high and 3% (34 cases); dielectric constant κ 3% low and 37% (76 cases); Tauc gap 13% low and 23% (31 cases, and 1 with no value). Over amorphous materials of all sorts, they were 1% high and 2% for 50 bond lengths, and 1% high and 13% for 53 coordination numbers. No formation energy or thermal conductivity was compared.", "properties": {"density": {"bar": "met", "least_change_taken_as_resolved": "12%"}, "Young's modulus": {"bar": "missed, with an error in a change of 21% (23% among films), against a bar of 11% and 64% for predicting no change", "least_change_taken_as_resolved": "26%"}, "refractive index": {"bar": "missed, with an error in a change of 4.1% among films, against a bar of 3.5% and 19% for predicting no change", "least_change_taken_as_resolved": "7%"}, "dielectric constant κ": {"bar": "missed, with an error in a change of 37% (45% among films), against a bar of 15% and 90% for predicting no change", "least_change_taken_as_resolved": "57%"}, "Tauc gap": {"bar": "missed, with an error in a change of 23%, against a bar of 9% and 39% for predicting no change", "least_change_taken_as_resolved": "26%"}, "mean bond length": {"bar": "missed, with an error in a change of 2.7% among films, against a bar of 2% and 22% for predicting no change", "least_change_taken_as_resolved": "4%"}, "mean coordination number": {"bar": "missed, with an error in a change of 13% (15% among films), against a bar of 10% and 69% for predicting no change", "least_change_taken_as_resolved": "17%"}}}, "atoms_in_the_cell": {"Ba": 10, "Nb": 8, "O": 64, "Si": 17}, "density_g_per_cm3": 3.779, "youngs_modulus_gpa": 63.721, "mean_coordination": 5.257, "mean_bond_length_angstrom": 2.168, "formation_energy_ev_per_atom": -3.074, "static_dielectric_constant": 8.378, "refractive_index": 1.709, "tauc_gap_ev": 4.663, "bulk_modulus_gpa": 43.295, "shear_modulus_gpa": 25.393, "electronic_dielectric_constant": 2.851, "hse06_gap_between_levels_at_gamma_ev": 4.609, "failures": [], "structure_from_the_learned_potential": {"cubic_cell_side_angstrom": 11.718, "positions_angstrom": {"Ba": [[0.201, 3.653, 10.863], [10.275, 8.012, 10.905], [8.116, 6.921, 7.054], [1.604, 10.422, 5.973], [5.051, 0.127, 10.867], [10.158, 0.244, 11.634], [4.64, 4.402, 10.27], [6.948, 11.084, 6.67], [10.723, 3.019, 7.046], [6.154, 6.482, 2.694]], "Nb": [[4.366, 1.672, 7.726], [7.668, 2.418, 9.33], [0.412, 4.509, 3.395], [2.771, 5.728, 1.244], [9.134, 4.25, 1.547], [0.888, 7.914, 2.463], [5.881, 2.584, 2.199], [4.928, 10.398, 3.02]], "O": [[1.148, 0.417, 1.676], [11.147, 8.226, 5.953], [4.59, 5.586, 0.995], [0.618, 3.968, 5.048], [8.977, 6.369, 9.33], [3.156, 1.811, 9.471], [7.306, 3.962, 1.783], [1.557, 6.924, 9.072], [8.816, 9.407, 6.372], [0.442, 4.609, 8.535], [4.69, 1.217, 5.875], [10.195, 5.719, 6.163], [4.017, 5.259, 5.291], [5.279, 6.287, 7.265], [9.445, 3.614, 9.446], [8.139, 1.792, 7.704], [10.641, 10.291, 4.492], [0.737, 5.879, 1.799], [2.599, 7.571, 1.5], [10.31, 4.124, 3.059], [1.076, 6.38, 6.549], [1.775, 11.238, 8.739], [2.325, 4.978, 11.372], [9.431, 5.265, 11.586], [5.755, 2.239, 9.228], [2.125, 11.239, 11.301], [6.223, 10.381, 1.295], [9.189, 8.054, 4.211], [1.523, 8.688, 3.898], [4.955, 0.032, 8.238], [0.083, 6.47, 4.086], [4.32, 7.285, 9.502], [11.187, 0.978, 3.523], [6.159, 8.686, 7.786], [4.696, 1.321, 3.107], [4.964, 8.692, 3.39], [8.538, 9.877, 11.533], [5.163, 4.03, 3.315], [8.779, 6.15, 2.408], [2.672, 4.864, 3.091], [2.076, 0.799, 4.093], [10.635, 8.066, 1.941], [3.394, 8.352, 7.606], [0.415, 1.728, 9.242], [1.013, 2.849, 2.473], [5.223, 2.39, 0.56], [2.416, 9.1, 10.063], [3.28, 2.778, 4.65], [2.419, 1.424, 7.203], [11.601, 10.095, 10.289], [7.394, 1.491, 2.615], [7.24, 4.397, 10.092], [7.961, 8.465, 1.955], [7.968, 1.106, 10.532], [9.842, 2.782, 0.775], [3.942, 11.09, 4.486], [11.144, 0.542, 6.147], [2.972, 5.179, 7.826], [4.907, 3.629, 7.273], [8.658, 11.008, 2.16], [3.473, 10.691, 1.714], [0.977, 9.559, 1.337], [8.866, 0.488, 4.586], [6.655, 11.003, 3.921]], "Si": [[1.81, 1.197, 8.717], [3.728, 1.151, 4.482], [4.928, 7.746, 7.975], [9.243, 7.661, 2.639], [3.744, 4.174, 4.112], [0.973, 1.325, 3.013], [4.272, 5.029, 6.873], [1.419, 10.394, 10.088], [8.768, 4.979, 10.077], [11.426, 6.603, 5.695], [2.83, 7.901, 9.115], [10.485, 0.195, 4.768], [7.791, 9.929, 1.216], [1.96, 10.827, 1.165], [9.913, 9.068, 5.29], [7.892, 0.138, 3.329], [1.416, 5.69, 7.963]]}}, "structure_relaxed_by_dft": {"cubic_cell_side_angstrom": 11.671, "positions_angstrom": {"Ba": [[0.197, 3.582, 10.842], [10.251, 7.947, 10.834], [8.101, 6.907, 6.971], [1.636, 10.359, 5.956], [5.006, 0.088, 10.823], [10.116, 0.206, 11.545], [4.611, 4.349, 10.226], [6.972, 11.068, 6.674], [10.689, 3.015, 7.025], [6.109, 6.433, 2.692]], "Nb": [[4.357, 1.661, 7.684], [7.634, 2.384, 9.296], [0.402, 4.486, 3.377], [2.732, 5.676, 1.211], [9.079, 4.227, 1.539], [0.888, 7.879, 2.439], [5.835, 2.577, 2.175], [4.893, 10.347, 3.003]], "O": [[1.071, 0.369, 1.703], [11.169, 8.21, 5.935], [4.55, 5.489, 0.993], [0.625, 3.958, 5.037], [8.928, 6.319, 9.258], [3.122, 1.827, 9.398], [7.244, 3.967, 1.763], [1.578, 6.943, 9.047], [8.847, 9.385, 6.398], [0.445, 4.614, 8.541], [4.701, 1.221, 5.836], [10.188, 5.71, 6.132], [3.967, 5.258, 5.287], [5.284, 6.28, 7.226], [9.414, 3.57, 9.416], [8.091, 1.795, 7.649], [10.619, 10.265, 4.463], [0.701, 5.829, 1.748], [2.602, 7.521, 1.496], [10.256, 4.09, 3.054], [1.119, 6.348, 6.537], [1.78, 11.2, 8.667], [2.29, 4.962, 11.271], [9.403, 5.24, 11.538], [5.725, 2.201, 9.194], [2.044, 11.253, 11.24], [6.187, 10.358, 1.298], [9.172, 8.016, 4.233], [1.537, 8.697, 3.845], [4.91, 0.006, 8.191], [0.133, 6.453, 4.062], [4.356, 7.291, 9.481], [11.115, 1.044, 3.561], [6.189, 8.671, 7.761], [4.641, 1.325, 3.077], [4.942, 8.643, 3.393], [8.5, 9.803, 11.493], [5.132, 4.005, 3.329], [8.735, 6.116, 2.427], [2.644, 4.846, 3.081], [2.045, 0.806, 4.09], [10.58, 8.039, 1.941], [3.418, 8.344, 7.576], [0.381, 1.717, 9.145], [1.023, 2.837, 2.428], [5.191, 2.36, 0.529], [2.468, 9.119, 10.039], [3.244, 2.772, 4.667], [2.408, 1.428, 7.12], [11.545, 10.024, 10.164], [7.349, 1.513, 2.641], [7.204, 4.351, 10.08], [7.903, 8.44, 1.996], [7.915, 1.037, 10.468], [9.751, 2.741, 0.767], [3.906, 11.043, 4.472], [11.093, 0.524, 6.177], [2.992, 5.158, 7.845], [4.926, 3.62, 7.243], [8.619, 10.977, 2.159], [3.435, 10.642, 1.681], [0.954, 9.479, 1.245], [8.818, 0.481, 4.603], [6.61, 10.961, 3.922]], "Si": [[1.788, 1.201, 8.629], [3.699, 1.147, 4.469], [4.951, 7.737, 7.946], [9.194, 7.632, 2.653], [3.707, 4.163, 4.113], [0.944, 1.326, 3.009], [4.272, 5.018, 6.86], [1.408, 10.366, 10.016], [8.728, 4.938, 10.033], [11.433, 6.585, 5.673], [2.862, 7.906, 9.095], [10.442, 0.206, 4.784], [7.752, 9.889, 1.223], [1.917, 10.775, 1.141], [9.918, 9.044, 5.288], [7.849, 0.148, 3.335], [1.437, 5.682, 7.97]]}}, "run_times": ["melt and quench on the learned potential PET-MAD-S 1.6 (with VASP's single points, to correct its pressure), 6 runs (96 to 101 atoms): 7,395 to 8,312 s each on 4 vCPUs (AMD EPYC).", "r²SCAN+rVV10 relaxation in VASP, 6 runs (96 to 101 atoms): 372 to 4,023 s each on 16 vCPUs (AMD EPYC, Intel Xeon).", "r²SCAN response to a field in VASP, 4 runs (99 to 101 atoms): 1,097 to 2,994 s each on 16 vCPUs (AMD EPYC, Intel Xeon).", "r²SCAN response to a field in VASP (again, by damped steps, as the Born charges had missed their sum rule) (99 atoms): 2,328 s on 16 vCPUs (Intel Xeon).", "r²SCAN+rVV10 force constants in VASP, 4 runs (99 to 101 atoms): 609 to 949 s each on 16 vCPUs (AMD EPYC, Intel Xeon).", "r²SCAN+rVV10 elastic constants in VASP, 6 runs (96 to 101 atoms): 736 to 2,060 s each on 16 vCPUs (AMD EPYC, Intel Xeon).", "HSE06 levels in VASP, 4 runs (99 to 101 atoms): 222 to 356 s each on 16 vCPUs (AMD EPYC, Intel Xeon).", "r²SCAN optical spectrum in VASP, 4 runs (99 to 101 atoms): 771 to 1,338 s each on 16 vCPUs (AMD EPYC, Intel Xeon)."]}